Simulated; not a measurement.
{"formula": "Mg5Rh2", "space_group": "R-3m", "property": "Bader charges", "method": {"name": "r²SCAN, with Bader's analysis of the density", "program": "our DFT code", "known_error": "In our tests on over 100 crystals, our DFT code's and VASP's mean charges of an element differed by 0.01 e in the median, and by about 0.3 e at most, in perchlorates, where our DFT code's match a calculation with all the electrons."}, "notes": ["Sites are numbered by element in the order of the structure's list, and are given only where an element's atoms differ by 0.05 e or more.", "A Bader charge is not an oxidation state: in a salt it's usually smaller, and in an alloy it also counts how the atoms share the space.", "Our own script averages the atoms' charges, and gives any maximum of the density on a bond between two like atoms of a non-metal or metalloid to those atoms.", "Electrons between the atoms, as in an electride, count as an atom's unless the density has a maximum there."], "structure": {"cell": {"a": 4.542, "c": 20.307}, "sites": [["Mg", "3a", 0, 0, 0], ["Mg", "6c", 0, 0, 0.1401], ["Mg", "6c", 0, 0, 0.4064], ["Rh", "6c", 0, 0, 0.2738]], "relaxed_in": "r²SCAN", "starting_structure": "a calculated one from the Alexandria database"}, "values": {"mean_charges_e": {"Mg": 1.48, "Rh": -3.69}, "charges_of_unlike_sites_e": {"Mg1": 1.53, "Mg2": 1.43, "Mg3": 1.49}, "mean_basin_volumes_Å3": {"Mg": 6.7, "Rh": 43.6}}, "ground_state": {"method": "r²SCAN", "program": "our DFT code", "energy_above_hull_meV_per_atom": 0, "magnetic_order": "none"}, "run_times": {"this_property": ["Our DFT code, r²SCAN single point with Bader charges (7 atoms, 864 k-points): 15 s on 4 vCPUs (AMD EPYC)."]}}